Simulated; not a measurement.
{"formula": "Y2Mg3Zn3", "space_group": "R3m", "property": "Bader charges", "method": {"name": "r²SCAN, with Bader's analysis of the density", "program": "our DFT code", "known_error": "In our tests on over 100 crystals, our DFT code's and VASP's mean charges of an element differed by 0.01 e in the median, and by about 0.3 e at most, in perchlorates, where our DFT code's match a calculation with all the electrons."}, "notes": ["Sites are numbered by element in the order of the structure's list, and are given only where an element's atoms differ by 0.05 e or more.", "A Bader charge is not an oxidation state: in a salt it's usually smaller, and in an alloy it also counts how the atoms share the space.", "Our own script averages the atoms' charges, and gives any maximum of the density on a bond between two like atoms of a non-metal or metalloid to those atoms.", "Electrons between the atoms, as in an electride, count as an atom's unless the density has a maximum there."], "values": {"mean_charges_e": {"Y": 1.35, "Mg": 1.08, "Zn": -1.98}, "charges_of_unlike_sites_e": {"Y1": 1.28, "Y2": 1.41, "Mg1": 1.45, "Mg2": 0.33, "Mg3": 1.46, "Zn1": -1.65, "Zn2": -2.21, "Zn3": -2.07}, "mean_basin_volumes_Å3": {"Y": 18.0, "Mg": 10.5, "Zn": 32.5}}, "structure": {"cell": {"a": 4.886, "c": 23.968}, "sites": [["Y", "3a", 0, 0, 0], ["Y", "3a", 0, 0, 0.4855], ["Mg", "3a", 0, 0, 0.239], ["Mg", "3a", 0, 0, 0.6156], ["Mg", "3a", 0, 0, 0.7447], ["Zn", "3a", 0, 0, 0.1198], ["Zn", "3a", 0, 0, 0.3616], ["Zn", "3a", 0, 0, 0.8723]], "relaxed_in": "r²SCAN", "starting_structure": "a calculated one from the Materials Project"}, "ground_state": {"method": "r²SCAN", "program": "our DFT code", "energy_above_hull_meV_per_atom": 16, "magnetic_order": "none"}, "run_times": {"this_property": ["Our DFT code, r²SCAN single point with Bader charges (8 atoms, 500 k-points): 21 s on 4 vCPUs (AMD EPYC)."]}}